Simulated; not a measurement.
{"formula": "Y3Os4Si12", "space_group": "Cmce", "property": "Bader charges", "method": {"name": "r²SCAN, with Bader's analysis of the density", "program": "our DFT code", "known_error": "In our tests on over 100 crystals, our DFT code's and VASP's mean charges of an element differed by 0.01 e in the median, and by about 0.3 e at most, in perchlorates, where our DFT code's match a calculation with all the electrons."}, "notes": ["Sites are numbered by element in the order of the structure's list, and are given only where an element's atoms differ by 0.05 e or more.", "A Bader charge is not an oxidation state: in a salt it's usually smaller, and in an alloy it also counts how the atoms share the space.", "Our own script averages the atoms' charges, and gives any maximum of the density on a bond between two like atoms of a non-metal or metalloid to those atoms.", "Electrons between the atoms, as in an electride, count as an atom's unless the density has a maximum there.", "The values leave out spin–orbit coupling."], "structure": {"cell": {"a": 18.494, "b": 8.134, "c": 8.138}, "sites": [["Y", "4a", 0, 0, 0], ["Y", "8e", 0.25, 0.2478, 0.25], ["Os", "8d", 0.1686, 0, 0], ["Os", "8f", 0, 0.1274, 0.6276], ["Si", "8d", 0.2948, 0, 0], ["Si", "8f", 0, 0.1665, 0.3338], ["Si", "16g", 0.1172, 0.0028, 0.7267], ["Si", "16g", 0.1172, 0.2267, 0.5045]], "relaxed_in": "r²SCAN", "starting_structure": "a calculated one from the Materials Project"}, "values": {"mean_charges_e": {"Y": 1.76, "Os": -1.57, "Si": 0.08}, "charges_of_unlike_sites_e": {"Y1": 1.79, "Y2": 1.74, "Os1": -1.76, "Os2": -1.38, "Si1": -0.4, "Si2": 0.5, "Si3": 0.1, "Si4": 0.11}, "mean_basin_volumes_Å3": {"Y": 14.2, "Os": 21.8, "Si": 14.7}}, "ground_state": {"method": "r²SCAN", "program": "our DFT code", "energy_above_hull_meV_per_atom": 22, "magnetic_order": "none"}, "run_times": {"this_property": ["Our DFT code, r²SCAN single point with Bader charges (38 atoms, 144 k-points): 69 s on 16 vCPUs (AMD EPYC)."]}}